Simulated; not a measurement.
{"what": "the In 3d and O 1s XPS lines at a defect", "defect": "a dangling bond on In, backed by two P and one O", "place": "0.4 Å into the InP from interface 1, the upper cation-terminated (001) face of InP under Al₂O₃", "stack": "Al₂O₃ on In-terminated InP(001)", "series": ["XPS lines: the dangling bonds of one stack, in a stack of Al₂O₃ on In-terminated InP(001)"], "model": "The clean cell has 262 atoms and is 11.8 × 11.8 Å in the plane. It repeats 19 Å of InP and 13 Å of amorphous Al₂O₃, with no vacuum. The cell is a periodic stack of 19 Å of InP(001), at its own r²SCAN lattice in the plane, and 13 Å of amorphous Al₂O₃, of about 3.2 g/cm³. The channel's two faces have 34 In–O and 2 In–H bonds. The film has just enough oxygen to close every shell. The learned potentials NEP89 and PET-MAD melted the film and cooled it over about 140 ps, with restraints that kept the faces' chosen bonds, the layers and a small dipole, and kept it from crystallising. It was chosen from several such quenches for a clean gap and a weak field in the channel, in r²SCAN, as Al₂O₃ on cation-terminated In₀.₅Ga₀.₅As(001), whose elements were then changed. r²SCAN made and undid 12 defects in it, to let it settle, and relaxed its atoms and its period. A real interface has many local structures, and this is only one model. The disorder of so small a cell leaves a built-in field of about 0.5 V/nm in the film, in HSE06, which shifts its levels with depth.", "method": "XPS binding energies by ΔSCF in VASP 6.6.1, with plane waves to 420 eV and PAW potentials, in the screened hybrid HSE06, the meta-GGA r²SCAN and the GGA PBEsol, each self-consistent. A binding energy is the total energy with one core electron taken from one atom, less the ground state's, with the atoms held. The valence electrons relax about the hole. The hole is spherical and has no spin, and the other core electrons are frozen, so there are no multiplets, spin–orbit splittings, satellites or widths. The structures were relaxed beforehand in our DFT code's HSE06. The runs have the one k-point (¼, ¼, ¼). The electron leaves the cell, and the hole's periodic images are removed by this study's own solution of Komsa and Pasquarello's model, with the layers' calculated optical permittivities. That leaves a lone hole at its nearest interface, with the thick layer on each side going on for ever, and with any layer of under 8.5 Å between them as it is. No layer has free carriers. The defect has the lowest form that a search found near its site, from starts that were built by rule or proposed by learned potentials. It's named as it was built, and its bonds show what it became. Only a few of the added and near atoms have a hole. Most near ones were picked for a bond to an added atom or for the largest change of their potential in our DFT code, so they aren't typical. Each charge has the spin that a search for lower electronic states found in our DFT code, and keeps it with the hole. Of the charges that stayed at the defect, those given are up to three that HSE06 has lowest as the Fermi level crosses the gap of InP, with the one at its top, and the neutral one of a bare O vacancy. None under −4 was tried, and those over +4 only for some impurities and added protons. The defect's own images are removed by that model too, with static permittivities, and its cell is lined up with the clean stack at the far atoms. The PAW files are Al_GW, H, In_d, O and P_GW. VASP's warning from BRMIX comes once, as a charged cell's run starts from neutral atoms' densities, and is harmless there. Where mixing didn't settle, a run went on by direct minimisation, and any error from FEXCP is that first try's.", "known_errors": "Against measurements, this study's HSE06 values (r²SCAN's at metals) were off on average by 0.32 eV (28.4%) in 55 shifts of atoms at interfaces or defects (with the right sign in 50 of the 51 of 0.3 eV or more), 0.33 eV (12.1%) in 16 shifts between layers (with the right sign in 16 of the 16 of 0.3 eV or more) and 0.42 eV (42% of a typical shift of 1 eV) in 38 lines counted from another element's or from a metal's Fermi level. Our marks are 25% with nine right signs in ten for each of the first two groups, and 0.5 eV for the third. By those, the first misses. Without GeO₂'s values, whose miss led us to change Ge's PAW file, the first group was 0.29 eV (26.6%) off, and the first misses. 49 more measured values have no calculated one. A measured peak's assignment to a bonding is itself often inferred, and some were measured on another shell, as Ga's and Ge's 3d. Of the shifts in the first two groups, In's 2 were 0.20 eV (41%) off, too small; O's 12 were 0.50 eV (32.1%) off. As a test of the frozen core, HSE06's shifts between gas molecules were set against all-electron ΔSCF in PySCF: In 3d was, in one shift, within 0.01 eV (1%); O 1s was, on average over 15 shifts, 0.02 eV (1%) off. In r²SCAN, a cell of twice the area moved six shifts in three clean stacks by up to 0.04 eV (4% of a shift of 1 eV), and a 4 × 4 mesh of k-points by up to 0.01. A shift between two layers includes this model's interface dipole. Its error can only be judged from the band offsets, which have the functional's own error too. In our DFT code's HSE06 its barrier for electrons from the valence edge of InP into amorphous Al₂O₃, as a mean over its interfaces, is 0.16 eV (4%) over the median of 2 laboratories' measurements, which span 0.6 eV. Over this study's defects the size checks average 0.02, 0.03 and 0.07 eV at charges 0, ±1 and ±2 (about 9, 3 and 6% of the initial-state changes), though far-reaching forms have none. At ±3 and ±4, where few have one, the correction for the defect's images averages 0.4 eV (25%). No higher charge has one, so those are the least sure. ", "notes": ["With the defect in charge +1, 5 bonds beyond the defect's own atoms have formed or broken, so the changes include a rearrangement of the stack.", "An unpaired electron splits the lines of the atoms that it lies on, and the values are of the mean.", "No value is given where it wasn't run, as r²SCAN's hole had drawn electrons into an empty level. That is so in HSE06 for In102 in charge 0.", "No value is given where the hole pulls an empty level under the filled ones, and draws electrons into it, which sudden photoemission need not do. That is so in r²SCAN and PBEsol for In102 in charge 0."], "conventions": "A shift is positive where the binding energy is higher, and counts from a layer's mean line in the clean stack: In 3d from that of the InP and O 1s from that of the amorphous Al₂O₃. A mean line is that of the layer's regular inner atoms, with their mean initial state and the mean screening of up to three of them. A shift's initial-state part is that of the core's Kohn–Sham level in the ground state, and its final-state part is the rest, which comes from how the hole is screened. Each binding energy is calculated as a difference from the same line in a gas, and put on an absolute scale by the measured O 1s at 539.9 eV in H₂O (as given in Huang, J. Chem. Theory Comput., 20, 7990, 2024). A shift uses no measured value. The valence edge of InP is its bulk's, at the layer's middle in the clean stack, in each functional's own bands, and a crystal's includes spin–orbit coupling. Its distance from this cell's last filled level is our DFT code's, with r²SCAN's for PBEsol. A measurement from the Fermi level is higher by that level's height over the edge. An IAO charge is an atom's charge in our DFT code's intrinsic atomic orbitals, in HSE06, without the hole. Atoms keep their numbers in the clean stack. A depth counts from the plane that divides two layers, which an interface's own atoms can lie on either side of. Interface 1 is the upper cation-terminated (001) face of InP under Al₂O₃. Interface 2 is the lower cation-terminated (001) face of InP under Al₂O₃. Added atoms follow the last. A change is an atom's binding energy with the defect, less its own in the clean stack. Places in Å count from the defect's centre, with z across the layers. A size check is what a cell of twice the area, relaxed again, would add to a line's initial-state part, going by the potential at that atom in our DFT code's HSE06. The values don't include it.", "mean_lines_of_the_clean_stack": [{"line": "In 3d", "layer": "InP", "inner_atoms": 40, "of_which_a_hole_counts_in_the_mean": 1, "shift_eV": "the zero", "In 3d binding energy from the valence edge of InP, less that of gaseous InCl₃ from the vacuum, eV": {"HSE06": -9.76, "r²SCAN": -9.52, "PBEsol": -9.26}, "standard_deviation_of_their_initial_state_shifts_in_PBEsol_eV": 0.05, "slope_of_the_layer's_initial_state_shifts_along_z_in_PBEsol_eV_per_nm": 0.08, "part of the line that is screening by the other layers, in the continuum model, eV": 0.02}, {"line": "O 1s", "layer": "amorphous Al₂O₃", "inner_atoms": 51, "of_which_a_hole_counts_in_the_mean": 3, "shift_eV": "the zero", "O 1s binding energy from the valence edge of InP, eV": {"HSE06": 529.88, "r²SCAN": 530.2, "PBEsol": 530.43}, "standard_deviation_of_their_initial_state_shifts_in_PBEsol_eV": 0.36, "slope_of_the_layer's_initial_state_shifts_along_z_in_PBEsol_eV_per_nm": -0.37, "part of the line that is screening by the other layers, in the continuum model, eV": -0.13}], "the_same_atoms_in_the_clean_stack": [{"atom": "In102", "place": "0.5 Å into the InP from interface 1", "bonds_angstrom": {"H114": 1.726, "O108": 2.146, "P94": 2.555, "P93": 2.618}, "iao_charge": 0.58, "In 3d shift, eV": {"HSE06": 0.07, "r²SCAN": 0.07, "PBEsol": 0.03}, "parts_of_PBEsol's_shift_eV": {"initial_state": -0.33, "final_state": 0.36}}, {"atom": "O111", "place": "1.3 Å into the amorphous Al₂O₃ from interface 1", "bonds_angstrom": {"Al202": 1.757, "Al145": 1.762, "In99": 2.144}, "bond_angles_degrees": [101, 111, 148], "iao_charge": -0.89, "O 1s shift, eV": {"HSE06": -0.26, "r²SCAN": -0.31, "PBEsol": -0.31}, "parts_of_PBEsol's_shift_eV": {"initial_state": 0.24, "final_state": -0.55}}], "with_the_defect": [{"charge": "+1", "net_spin_moment_mu_B": 0, "Fermi levels at which our DFT code's HSE06 has it lowest of the charges that stayed at the defect, in eV over the valence edge of InP where that layer comes nearest, in a gap of 1.32 eV": [0.0], "place": "0.9 Å into the InP from interface 1", "new_bonds_angstrom": {"In97–O112": 2.21, "Al143–O184": 1.81}, "broken_bonds_angstrom": {"P94–In97": 3.37, "In99–O184": 3.08, "O112–Al143": 2.78}, "atoms_with_a_hole": [{"atom": "In102", "which": "0.0 Å from the defect's centre", "place": "0.9 Å into the InP from interface 1", "bonds_angstrom": {"O108": 2.072, "P94": 2.462, "P93": 2.551}, "bond_angles_degrees": [110, 121, 124], "iao_charge": 0.74, "In 3d shift, eV": {"HSE06": 1.08, "r²SCAN": 0.97, "PBEsol": 0.82}, "parts_of_PBEsol's_shift_eV": {"initial_state": 0.66, "final_state": 0.16}, "change_eV": {"HSE06": 1.01, "r²SCAN": 0.9, "PBEsol": 0.79}, "parts_of_PBEsol's_change_eV": {"initial_state": 0.99, "final_state": -0.2}}, {"atom": "O111", "which": "4.8 Å from the defect's centre", "place": "1.2 Å into the amorphous Al₂O₃ from interface 1", "bonds_angstrom": {"Al202": 1.779, "Al145": 1.813, "In99": 2.146}, "bond_angles_degrees": [108, 115, 135], "iao_charge": -0.87, "O 1s shift, eV": {"HSE06": 0.48, "r²SCAN": 0.39, "PBEsol": 0.3}, "parts_of_PBEsol's_shift_eV": {"initial_state": 0.97, "final_state": -0.67}, "change_eV": {"HSE06": 0.73, "r²SCAN": 0.7, "PBEsol": 0.61}, "parts_of_PBEsol's_change_eV": {"initial_state": 0.73, "final_state": -0.12}}], "near_atoms_angstrom": {"In102": [0.0, 0.0, 0.0], "O108": [-0.94, -1.22, 1.39], "P94": [1.91, -1.17, -1.03], "P93": [-1.21, 1.98, -1.06], "Al241": [-0.72, -1.14, 3.21], "In86": [0.31, -2.35, -2.68], "In101": [-2.64, -2.35, 0.71], "In85": [-2.69, 0.52, -2.69], "O182": [-0.14, 0.53, 3.88], "In81": [3.12, 0.42, -2.63], "P95": [-1.3, -3.72, -1.25], "O167": [-2.42, -0.38, 3.38], "O256": [0.85, -2.08, 3.58], "O231": [2.72, -0.08, 3.23], "In88": [0.32, 3.43, -2.61], "P90": [-3.97, -1.22, -1.3], "P77": [-1.17, -0.89, -4.17], "O111": [3.76, 2.07, 2.09]}, "PBEsol's initial-state changes of the near atoms' lines, with no hole, eV": {"In102 3d": 0.99, "O108 1s": 0.52, "P94 2p": 0.16, "P93 2p": 0.53, "Al241 2p": 0.31, "In86 3d": 0.16, "In101 3d": 0.24, "In85 3d": 0.31, "O182 1s": 0.31, "In81 3d": 0.15, "P95 2p": 0.2, "O167 1s": 0.19, "O256 1s": 0.23, "O231 1s": 0.25, "In88 3d": 0.25, "P90 2p": 0.23, "P77 2p": 0.19}}, {"charge": "0", "net_spin_moment_mu_B": 1, "hirshfeld_spins_in_dft's_HSE06": {"P93": 0.11, "P94": 0.1, "In102": 0.46}, "place": "0.4 Å into the InP from interface 1", "atoms_with_a_hole": [{"atom": "In102", "which": "0.0 Å from the defect's centre", "place": "0.4 Å into the InP from interface 1", "bonds_angstrom": {"O108": 2.161, "P94": 2.604, "P93": 2.677}, "bond_angles_degrees": [101, 105, 117], "iao_charge": 0.51, "size_check_eV": 0.0}, {"atom": "O111", "which": "4.3 Å from the defect's centre", "place": "1.3 Å into the amorphous Al₂O₃ from interface 1", "bonds_angstrom": {"Al202": 1.76, "Al145": 1.765, "In99": 2.145}, "bond_angles_degrees": [101, 111, 147], "iao_charge": -0.89, "O 1s shift, eV": {"HSE06": -0.21, "r²SCAN": -0.27, "PBEsol": -0.28}, "parts_of_PBEsol's_shift_eV": {"initial_state": 0.31, "final_state": -0.59}, "change_eV": {"HSE06": 0.04, "r²SCAN": 0.04, "PBEsol": 0.03}, "parts_of_PBEsol's_change_eV": {"initial_state": 0.07, "final_state": -0.04}, "size_check_eV": -0.01}], "near_atoms_angstrom": {"In102": [0.0, 0.0, 0.0], "O108": [-1.1, -1.63, 0.9], "P94": [1.59, -1.3, -1.6], "P93": [-1.38, 1.65, -1.6], "Al241": [-0.92, -1.57, 2.7], "O182": [-0.33, 0.1, 3.4], "O231": [2.53, -0.5, 2.75], "In101": [-2.82, -2.64, 0.2], "O167": [-2.62, -0.79, 2.87], "O256": [0.65, -2.53, 3.09], "Al147": [1.38, 0.28, 3.89], "In97": [3.3, -2.52, -0.08], "In86": [0.09, -2.66, -3.19], "In85": [-2.87, 0.24, -3.17], "O111": [3.61, 1.62, 1.64], "In103": [-2.53, 3.48, -0.3], "In81": [3.02, 0.24, -3.09]}, "PBEsol's initial-state changes of the near atoms' lines, with no hole, eV": {"In102 3d": 0.07, "O108 1s": -0.04, "P94 2p": 0.01, "P93 2p": 0.04, "Al241 2p": 0.0, "O182 1s": 0.14, "O231 1s": 0.08, "In101 3d": -0.06, "O167 1s": 0.01, "O256 1s": 0.01, "Al147 2p": 0.04, "In97 3d": 0.0, "In86 3d": 0.0, "In85 3d": 0.02, "O111 1s": 0.07, "In103 3d": -0.01, "In81 3d": 0.0}}], "agreement_of_the_functionals_on_the_changes": {"margin": 0.1, "all methods": {"on_each_atom's_sign": {"agree": 2, "disagree": 0, "too_close_to_tell": 1}, "on_each_pair's_order": {"agree": 3, "disagree": 0}}, "r²SCAN against HSE06": {"on_each_atom's_sign": {"agree": 2, "disagree": 0, "too_close_to_tell": 1}, "on_each_pair's_order": {"agree": 3, "disagree": 0}, "mean_difference": -0.0467, "mean_absolute_difference_as_percent_of_the_mean_size": 7.9, "mean_absolute_difference_in_changes_between_atoms_as_percent_of_their_mean_size": 11.3}, "PBEsol against HSE06": {"on_each_atom's_sign": {"agree": 2, "disagree": 0, "too_close_to_tell": 1}, "on_each_pair's_order": {"agree": 3, "disagree": 0}, "mean_difference": -0.117, "mean_absolute_difference_as_percent_of_the_mean_size": 19.7, "mean_absolute_difference_in_changes_between_atoms_as_percent_of_their_mean_size": 21.6}}, "median minutes for one hole on 32 CPUs, with each functional starting from the last one's orbitals": {"PBEsol": 6.0, "r²SCAN": 8.2, "HSE06": 41.8}, "run_times": ["single points of the ground state in VASP, in PBEsol, then r²SCAN, then HSE06, 3 runs (261 to 262 atoms): 5,104 to 8,412 s each on 32 vCPUs (AMD EPYC).", "single points with a core hole in VASP, in PBEsol, then r²SCAN, then HSE06, 9 runs (261 to 262 atoms): 2,452 to 6,878 s each on 32 vCPUs (AMD EPYC, Intel Xeon).", "single points with a core hole in VASP, in PBEsol, then r²SCAN, 2 runs (261 atoms): 1,194 to 4,357 s each on 32 vCPUs (AMD EPYC)."]}